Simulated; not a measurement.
{"formula": "Zr2Ni7", "space_group": "C2/m", "property": "plasma frequency and Fermi velocity", "method": {"name": "r²SCAN", "program": "The DFT code and BoltzTraP2 26.3.1", "known_error": "In our tests on 28 metals, its plasma frequencies missed the measured ones by 13% in the median and were mostly too high, most of all in the magnets Fe and FeSn, at 1.7 and 2.6 times the measured."}, "notes": ["BoltzTraP2 interpolated the bands from 4076 irreducible k-points. The sums over the Fermi surface are at 300 K, without spin–orbit coupling. The plasma frequency is Drude's, unscreened. All electrons are taken to have one mean free path λ, which isn't calculated. Correlations that make electrons heavier are left out."], "structure": {"cell": {"a": 4.648, "b": 8.157, "c": 6.241, "beta": 106.03}, "sites": [["Zr", "4i", 0.3917, 0, 0.7277], ["Ni", "2a", 0, 0, 0], ["Ni", "4e", 0.25, 0.25, 0], ["Ni", "8j", 0.1269, 0.1663, 0.3434]], "relaxed_in": "r²SCAN", "starting_structure": "a calculated one from the Materials Project"}, "values": {"plasma_frequency_eV": 3.23, "rms_fermi_velocity_1e5_m_per_s": 2.58, "resistivity_times_mean_free_path_1e-16_ohm_m2": 13.3, "lowest_plasma_frequency_eV": 3.08, "highest_plasma_frequency_eV": 3.45, "resistivity_times_mean_free_path_along_best_axis_1e-16_ohm_m2": 11.9, "resistivity_times_mean_free_path_along_worst_axis_1e-16_ohm_m2": 14.7}, "ground_state": {"method": "r²SCAN", "program": "dft", "energy_above_hull_meV_per_atom": 0, "magnetic_order": "none"}, "notes_on_the_results": {"notes": ["The plasma frequency is 3.45 eV at 4° from c, 3.17 at 4° from the normal to the bc plane and 3.08 along b, with a root mean square of 3.23.", "The resistivity times λ is 11.9 × 10⁻¹⁶ Ω m² at 6° from c, 13.6 at 6° from the normal to the bc plane and 14.7 along b, with a harmonic mean of 13.3."]}, "run_times": {"this_property": ["r²SCAN single point with band energies, 11 runs (9 atoms, 486 k-points): from 12 s (bands at 196 k-points) to 27 s (bands at 1,019 k-points) on 16 vCPUs (AMD EPYC), summing to 3.4 min.", "BoltzTraP2, band interpolation and Boltzmann transport, 3 runs (9 atoms, 8 bands): from 5 s (196 irreducible k-points) to 10 s (1,370 irreducible k-points) on 4 vCPUs (AMD EPYC), summing to 20 s.", "BoltzTraP2, band interpolation and Boltzmann transport (9 atoms, 8 bands, 4,076 irreducible k-points): 40 s on 32 vCPUs (AMD EPYC).", "Together these used 78 vCPU-minutes."]}}